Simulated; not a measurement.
{"formula": "RhNpRuO6", "space_group": "P-31c", "property": "relaxed structure and formation energy", "method": {"name": "r²SCAN", "program": "dft", "known_error": "On compounds of Pa to Cm in our tests, with or without rVV10, it missed over 50 measured formation enthalpies by 0.07 to 0.08 eV per atom and 147 volumes by 2.2% on average."}, "notes": ["A learned potential took the relaxation's first steps, and DFT finished it. No distortion of lower symmetry was looked for, except any that an order of spins or orbitals brings, so the crystal may be unstable against one.", "The values with spin–orbit coupling rest on a further run, with no atom moved and the spins started along c. All the others leave it out. With Pa to Cm we haven't tested the coupling's effect on the formation energy against measurement, and it can differ much between functionals and between programs.", "The hull is built from a list of measured and predicted phases of these elements, in the same method. Most of those were relaxed by a learned potential and then loosely by DFT, which in a few left the potential's cell as it was.", "In our tests the cohesive energies of 22 transition metals missed by 0.4 eV per atom on average, and a compound carries its elements' errors in proportion.", "In our tests the cohesive energies of Th to Cm missed by up to 1 eV per atom.", "Through its 6 O, Rh shares edges with 3 Np, and corners with 6 Ru. Through its 6 O, Np shares edges with 3 Rh, and corners with 6 Ru. Through its 6 O, Ru shares corners with 6 Rh and 6 Np.", "Our list of phases has no other structure of this formula, so none was compared.", "A partly filled 5f shell has several states in r²SCAN, and a calculation can end in one that is up to 0.1 eV per atom above the lowest, with another gap and another ranking of the magnetic orders.", "The moments on neptunium are the spins alone, without the orbital moment, which opposes the spin and is usually as large or larger. The real moments on neptunium, and their order, may be quite different, or they may vanish.", "Neptunium has no stable isotope, so this crystal is radioactive.", "Its gap is called direct or indirect in the zone of the magnetic cell, which is twice as large as the crystal's primitive cell and folds its bands. r²SCAN puts the filled 5f levels of neptunium too high and the empty ones too low, so the real gap may be much wider than r²SCAN's, as it was by 1.5 to 2 eV in our tests of three dioxides.", "The magnetic orders were compared without spin–orbit coupling, which is strong on Ru, and can change which is lowest.", "r²SCAN can choose the wrong magnetic order, or give one to a crystal that really has none."], "caution": "Some of these results are doubtful; see the notes after them.", "values": {"formation_energy_eV_per_atom": -1.886, "energy_above_hull_meV_per_atom": 80, "cohesive_energy_eV_per_atom": 5.57, "band_gap_eV": 0.36, "gap_is_direct": false, "least_direct_gap_eV": 0.4, "density_g_per_cm3": 8.69, "volume_Å3_per_atom": 11.4, "magnetic_order": "antiferromagnetic", "kind_of_order_is_decided_in_this_method": true, "net_moment_μB_per_formula_unit": 0.0, "formation_energy_with_spin_orbit_eV_per_atom": -1.914, "band_gap_with_spin_orbit_eV": 0.36, "dimensions_of_bonding": 3, "is_polar": false, "nearest_neighbours_Å": {"Ru–O": 2.02, "Rh–O": 2.04, "Np–O": 2.09}, "neighbours": {"Rh": "6 O at 2.04 Å [RhO₆ octahedron, angles 86 to 92°]", "Np": "6 O at 2.09 Å [NpO₆ octahedron, angles 86 to 93°]", "Ru": "6 O at 2.02 Å [RuO₆ octahedron]", "O": "1 Ru at 2.02 Å, 1 Rh at 2.04 Å and 1 Np at 2.09 Å"}, "shortest_distances_of_other_pairs_Å": {"Rh–Np": 2.96, "Rh–Ru": 3.72, "Np–Ru": 3.72}, "lowest_mixture_of_other_formulas": [{"formula": "RhRuO4", "space_group": "Cmmm", "share_of_atoms": 0.667, "formation_energy_eV_per_atom": -1.105, "structure_is_from": "OQMD"}, {"formula": "NpO2", "space_group": "Fm-3m", "share_of_atoms": 0.333, "formation_energy_eV_per_atom": -3.689, "structure_is_from": "the Materials Project"}], "energy_above_that_mixture_meV_per_atom": 80}, "structure": {"cell": {"a": 5.131, "c": 9.005}, "sites": [["Rh", "2c", "1/3", "2/3", 0.25], ["Np", "2d", "2/3", "1/3", 0.25], ["Ru", "2b", 0, 0, 0], ["O", "12i", 0.0081, 0.3309, 0.1242]], "relaxed_in": "r²SCAN", "before_relaxation": {"source": "a calculated one from the Alexandria database", "space_group": "P-31c", "cell": {"a": 5.167, "c": 9.153}, "sites": [["Rh", "2c", "1/3", "2/3", 0.25], ["Np", "2d", "2/3", "1/3", 0.25], ["Ru", "2b", 0, 0, 0], ["O", "12i", 0.0048, 0.3279, 0.1242]]}}, "notes_on_the_results": {"notes": ["The formation energy is relative to fcc Rh, α-Np, hcp Ru and O₂ molecules.", "Spin–orbit coupling changes the gap by at most a third, and on average narrows the direct gaps by under a third of the least one, so the bands are taken not to be inverted by it. Its band edges weren't searched for again with spin–orbit coupling, so its gap with that may be too wide."]}, "run_times": {"relaxation_and_ground_state": ["The learned potential PET-OMat, first guess at the structure, which DFT may not use (18 atoms): 6 s on 4 vCPUs (AMD EPYC).", "r²SCAN single point, 5 runs (18 atoms): from 29 s (144 k-points, light settings) to 85 s (144 k-points, spin-polarised, light settings) on 4 vCPUs (Intel Xeon), summing to 4.8 min.", "r²SCAN single point, 19 runs (spin-polarised): from 19 s (18 atoms, 144 k-points, light settings) to 5.8 min (36 atoms, 72 k-points, light settings) on 16 vCPUs (Intel Xeon), summing to 34 min.", "r²SCAN relaxation, 2 runs (18 atoms, 144 k-points, spin-polarised): 67 s (5 steps) and 72 s (6 steps) on 16 vCPUs (Intel Xeon).", "r²SCAN single point with band energies, 4 runs (36 atoms, spin-polarised): from 72 s (45 k-points, bands at 14 k-points) to 3.8 min (128 k-points, bands at 120 k-points) on 16 vCPUs (Intel Xeon), summing to 9.2 min.", "r²SCAN+SOC single point with band energies, with its SCF unconverged (36 atoms, 45 k-points, bands at 14 k-points): 35 min on 16 vCPUs (Intel Xeon).", "r²SCAN+SOC single point with band energies (36 atoms, 45 k-points, bands at 14 k-points): 23 min on 32 vCPUs (Intel Xeon).", "Together these used 34 vCPU-hours."]}}